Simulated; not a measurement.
{"formula": "ZrNb5Mo6", "space_group": "Immm", "property": "plasma frequency and Fermi velocity", "method": {"name": "r²SCAN", "program": "The DFT code and BoltzTraP2 26.3.1", "known_error": "In our tests on 28 metals, its plasma frequencies missed the measured ones by 13% in the median and were mostly too high, most of all in the magnets Fe and FeSn, at 1.7 and 2.6 times the measured."}, "notes": ["The sums over the Fermi surface are at 300 K, without spin–orbit coupling. The plasma frequency is Drude's, unscreened. All electrons are taken to have one mean free path λ, which isn't calculated. Correlations that make electrons heavier are left out."], "caution": "Some of these results are doubtful; see the notes after them.", "values": {"plasma_frequency_eV": 7.41, "rms_fermi_velocity_1e5_m_per_s": 7.35, "resistivity_times_mean_free_path_1e-16_ohm_m2": 6.94, "lowest_plasma_frequency_eV": 6.76, "highest_plasma_frequency_eV": 7.98, "resistivity_times_mean_free_path_along_best_axis_1e-16_ohm_m2": 6.05, "resistivity_times_mean_free_path_along_worst_axis_1e-16_ohm_m2": 8.2}, "structure": {"cell": {"a": 4.578, "b": 6.475, "c": 13.721}, "sites": [["Zr", "2a", 0, 0, 0], ["Nb", "2d", 0.5, 0, 0.5], ["Nb", "4i", 0, 0, 0.3332], ["Nb", "4j", 0.5, 0, 0.1674], ["Mo", "4h", 0, 0.2443, 0.5], ["Mo", "8l", 0, 0.2529, 0.169]], "relaxed_in": "r²SCAN", "starting_structure": "a calculated one from the Alexandria database"}, "ground_state": {"method": "r²SCAN", "program": "dft", "energy_above_hull_meV_per_atom": 43, "magnetic_order": "none"}, "notes_on_the_results": {"notes": ["The plasma frequency is 7.98 eV along b, 7.44 along c and 6.76 along a, with a root mean square of 7.41. On their own k-mesh, these sums have 0.66 states per eV and atom at the Fermi level.", "The resistivity times λ is 6.05 × 10⁻¹⁶ Ω m² along b, 6.90 along c and 8.20 along a, with a harmonic mean of 6.94.", "A check of the slopes at some points suggests that the interpolation makes the plasma frequency about 3% too low."]}, "run_times": {"this_property": ["r²SCAN single point with band energies, 22 runs (12 atoms, 240 k-points): from 11 s (bands at 66 k-points) to 42 s (bands at 1,087 k-points) on 16 vCPUs, summing to 11 min.", "BoltzTraP2, band interpolation and Boltzmann transport, 4 runs (12 atoms, 14 bands): from 10 s (66 irreducible k-points) to 22 s (1,178 irreducible k-points) on 4 vCPUs (AMD EPYC), summing to 63 s.", "BoltzTraP2, band interpolation and Boltzmann transport, 2 runs (12 atoms, 14 bands): 52 s (3,306 irreducible k-points) and 6.7 min (9,786 irreducible k-points) on 32 vCPUs (AMD EPYC).", "Together these used 7.1 vCPU-hours."]}}